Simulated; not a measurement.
{"formula": "GaAl3N4", "space_group": "Pm", "property": "point defect", "of": {"defect": "O on N's site", "site": ["N", "1a", 0.8761, 0, 0.3403]}, "method": {"name": "r²SCAN supercell at one k-point, searched from several starting structures in PBEsol, corrected for its size, and set against HSE06's band edges", "program": "VASP 6.6.1, with our DFT code for the band edges and the permittivity, and pydefect 0.10.1 for the correction", "known_error": "Twenty donors' levels were 0.15 eV from measured ones on average, but the seven deeper than 0.1 eV were 0.4 off and the worst 1.4; formation energies were 0.5 eV off for Schottky and Frenkel pairs, nearly all in halides, and a like calculation of neutral oxygen vacancies was 0.8 eV off."}, "notes": ["The remaining notes are on the crystal's structure and ground state.", "The gap in r²SCAN is typically 20 to 30% too narrow, by our tests."], "caution": "Some of these results are doubtful; see the notes after them.", "structure": {"cell": {"a": 5.038, "b": 3.125, "c": 5.411, "beta": 90.04}, "sites": [["Ga", "1a", 0, 0, 0], ["Al", "1a", 0.4985, 0, 0.3346], ["Al", "1b", 0.4988, 0.5, 0.8313], ["Al", "1b", 0.9992, 0.5, 0.4989], ["N", "1a", 0.3888, 0, 0.9999], ["N", "1a", 0.8761, 0, 0.3403], ["N", "1b", 0.3768, 0.5, 0.4991], ["N", "1b", 0.8741, 0.5, 0.8255]], "relaxed_in": "r²SCAN", "starting_structure": "a calculated one from the Materials Project"}, "values": {"host_band_gap_eV": 4.93, "stable_charges": null, "transition_levels": [{"charges": "+1/0", "above_valence_band_eV": null, "below_conduction_band_eV": null}, {"charges": "0/-1", "above_valence_band_eV": null, "below_conduction_band_eV": null}], "formation_energy_with_fermi_level_at_valence_band_top_eV": {"+1": -2.02, "0": null, "-1": 6.75}, "formation_energy_with_fermi_level_in_mid_gap_eV": 0.45, "growth_for_these_energies": {"favours_the_defect": "most", "chemical_potentials_from_elements_at_0_K_eV": {"O": -4.21, "N": -1.31}, "in_equilibrium_with": ["elemental Ga", "solid AlN from the Materials Project", "solid Al₂O₃ from the Materials Project"]}, "unpaired_electrons": {"+1": 0, "0": 1, "-1": 0}}, "ground_state": {"method": "r²SCAN", "program": "our DFT code", "energy_above_hull_meV_per_atom": 4, "magnetic_order": "none"}, "notes_on_the_results": {"notes": ["Charges from +1 to −1 were calculated, in a supercell of 64 atoms whose images lie 9.7 Å apart. There, at one mean-value k-point, away from Γ, VASP relaxed eleven defect structures with PBEsol, and then, with r²SCAN, the best at each charge that the defect held. A relaxation stops, often at its first step in the second functional, once it is predicted to gain under 4 meV more in the first or 8 meV in the second, and that gain is counted. One that runs out of steps may have up to 50 meV left. The size correction (after Kumagai and Oba) uses a static permittivity of 8.1 to 9.4 by axis. Of three sites it is on the one that is lowest at a charge of +1, by 0.02 and 0.02 eV in PBEsol. Its other charges were started only there, and on another site its levels may differ. Of the four sites that N has, only three were calculated.", "Aligned by the mean electrostatic potential, HSE06's valence-band top lies 0.64 eV below r²SCAN's, and its conduction-band bottom 0.13 eV above r²SCAN's, whose gap is 4.16 eV with the supercell's settings. Unless it is said below, a deep level stays put while those edges move, so its depth changes by that edge's shift.", "The charges' crossing (+1/−1) lies 4.38 eV above the valence-band top.", "At a charge of +1, it has 3 Al at 1.93 to 1.96 Å and 1 Ga at 2.05 Å, where N had 3 Al at 1.89 Å and 1 Ga at 1.94 Å. At a charge of −1, it has 3 Al at 1.77 to 1.83 Å, where N had 3 Al at 1.89 Å and 1 Ga at 1.94 Å (of which 1 Ga is now 2.73 Å away), and lies 0.9 Å off the site. At a charge of 0 the defect has the localised electron. 43% of its orbital is on one Ga, with 16% on one O and 26% in all on three N nearby. The Ga's 3 bonds to N, of 1.90 to 1.93 Å, lengthen by 0.06 Å, and its bond to O, of 2.05 Å, lengthens by 0.42 Å.", "These energies put the crystal 4 meV per atom above its competing phases of other formulas, which is within the functional's error, so it is taken as level with them, which narrows the chemical potentials' range or fixes them.", "The following capture's numbers are only for information, and aren't settled, since the energy of one of its two charges isn't. At a charge of 0 the defect can capture a hole from the valence-band top, which frees 4.00 eV. The atoms then move, by 2.2 amu^½ Å in mass-weighted distance, and give 1.35 eV to phonons, so the emission peaks at 2.65 eV. Of that relaxation, 0.22 eV is the correction for the cell's size, mostly for the ions' polarisation beyond it. The motion and its forces are only those within the cell. By the forces that set off that motion, the phonons' mean energy is 60 meV, and so the Huang–Rhys factor is 22. That makes the band 0.67 eV wide at half its height in the cold, and 0.74 eV at 300 K. The two states' parabolas cross 1.3 eV up, which is the classical barrier to capture without light. Any error in HSE06's gap passes into these energies.", "At a charge of 0 the electron is loosely trapped. In our tests such ones came out up to 1.1 eV deeper than in HSE06, so that charge's energy and levels aren't settled.", "These numbers aren't settled, and are only for information. The charges that came out stable are +1, 0 and −1. With the Fermi level at the valence-band top, the formation energy came out at 1.98 eV at a charge of 0. A localised carrier's energy is from an orbital of the distorted cell without it, and moves with its band edge from r²SCAN to HSE06. Counted from the valence-band top, the runs put the level (+1/0) at 4.00 eV and the level (0/−1) at 4.77 eV.", "N₂ and O₂ are taken as no richer than at 1000 K and 1 bar, and all else is at 0 K. With the Fermi level less than 2.02 eV above the valence-band top its energy is below zero, so it would form until it had pushed the Fermi level back.", "Only the nearest neighbours are listed, so longer bonds may be left out. HSE06 often makes so wide a gap too narrow, by a few tenths of an eV or, in the widest, by over 2 eV, so levels may lie further from one edge or both than is given, and one just inside the true gap may be missed. The edges' error also passes into the formation energies of charged states, and of those with a shallow or localised carrier.", "Another form of this crystal is 3 meV per atom lower, so this one may be unstable to a distortion that this supercell can't hold."]}, "run_times": {"this_property": ["Our DFT code, r²SCAN single point (8 atoms, 108 k-points): 5 s on 4 vCPUs (AMD EPYC 9R45).", "Our DFT code, HSE06 single point with band energies (8 atoms, 72 k-points, bands at 2 k-points): 32 s on 16 vCPUs (Intel Xeon).", "Our DFT code, r²SCAN single point with band energies (8 atoms, 216 k-points, bands at 4 k-points): 9 s on 4 vCPUs (Intel Xeon Platinum 8375C).", "Our DFT code, r²SCAN DFPT Γ-point phonons, permittivity and Born charges with their ground state (8 atoms, 108 k-points, further k-points of its own for the field's response): 11 s on 16 vCPUs (Intel Xeon).", "pydefect, finite-size charge corrections, 15 runs: 2 s each on 4 vCPUs (Intel Xeon), summing to 30 s.", "Its runs, timed or not, include those on the perfect crystal, and any on an element, but not those behind its hull of competing phases."]}}